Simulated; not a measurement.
{"formula": "ZnGaON", "space_group": "Pca2_1", "property": "point defect", "of": {"defect": "Ni on Zn's site"}, "method": {"name": "HSE06 supercell at one k-point, with the atoms held where r²SCAN left them after a search in PBEsol, and corrected for its size", "program": "VASP 6.6.1, with our DFT code for the band gap and the permittivities, and pydefect 0.10.1 for the correction", "known_error": "Twelve levels of V to Ni in five semiconductors, none an oxide or halide, lay 0.2 eV too near the valence band on average and up to 0.75."}, "notes": ["Charges from +4 to −2 were calculated, in a supercell of 64 atoms whose images lie 10.0 Å apart. There, at one mean-value k-point, away from Γ, VASP relaxed 34 defect structures with PBEsol, and then, with r²SCAN, the best at each charge that the defect held. A relaxation stops, often at its first step in the second functional, once it is predicted to gain under 4 meV more in the first or 8 meV in the second, and that gain is counted. One that runs out of steps may have up to 50 meV left. The size correction (after Kumagai and Oba) uses a static permittivity of 9.0 to 10.6 by axis.", "VASP then ran HSE06 on four of the defect's structures and on the perfect cell, with the atoms held. Those are the states that were stable in r²SCAN or might become so, with any other spin that lay lowest in PBEsol but that neither of the two could hold, and the hybrid hasn't tested any other charge. The valence-band top is the perfect cell's highest level, moved by r²SCAN's step from its k-point to the true top, and the gap of 2.7 eV is HSE06's by our DFT code.", "Where Ni has a partly filled d or f shell, its levels are less sure, since its structures and spins come from semilocal functionals, and a hybrid too can misplace such a shell.", "An electron that might trap itself beside it wasn't sought. Only the nearest neighbours are listed, so longer bonds may be left out.", "The remaining notes are on the crystal's structure and ground state.", "The gap of an oxide of Zn, Cd, In or tetravalent Sn in r²SCAN is often half the real one."], "caution": "Some of these results are doubtful; see the notes after them.", "structure": {"cell": {"a": 5.561, "b": 6.41, "c": 5.206}, "sites": [["Zn", "4a", 0.0792, 0.1336, 0], ["Ga", "4a", 0.0876, 0.6168, 0.0008], ["O", "4a", 0.0735, 0.1325, 0.3904], ["N", "4a", 0.0905, 0.6184, 0.3694]], "relaxed_in": "r²SCAN", "starting_structure": "a calculated one from the Open Quantum Materials Database"}, "values": {"host_band_gap_eV": 2.68, "stable_charges": [1, 0], "transition_levels": [{"charges": "+1/0", "above_valence_band_eV": 0.51, "below_conduction_band_eV": 2.16}]}, "ground_state": {"method": "r²SCAN", "program": "our DFT code", "energy_above_hull_meV_per_atom": 10, "magnetic_order": "none"}, "notes_on_the_results": {"notes": ["As the Fermi level rises through the gap, the defect's charge goes from +1 to 0. (+1/0) lies 0.51 eV above the valence-band top and 2.16 eV below the conduction-band bottom. No negative state was found to be stable in the gap.", "Counting from the valence-band top, the study from r²SCAN's energies, in the same gap, has (+1/0) at 0.99 eV.", "At a charge of 0, with two unpaired electrons and 90% of the atoms' spin on one Ni, it has 3 O at 1.98 to 2.02 Å and 1 N at 1.98 Å, where Zn had 1 N at 1.97 Å and 3 O at 1.99 to 2.03 Å. At a charge of +1, with three unpaired electrons and 70% of the atoms' spin on one Ni, it has 1 N at 1.90 Å and 3 O at 1.91 to 1.94 Å, where Zn had 1 N at 1.97 Å and 3 O at 1.99 to 2.03 Å.", "In HSE06 some of the charge is in a band at a charge of +4 and +2, so those are left out.", "HSE06 often makes so wide a gap too narrow, by a few tenths of an eV or, in the widest, by over 2 eV, so levels may lie further from one edge or both than is given, and one just inside the true gap may be missed.", "The remaining notes are on the crystal's structure and ground state.", "The crystal lies 10 meV per atom above another structure of this formula, one from our own calculations in space group P3m1."]}, "run_times": {"this_property": ["Our DFT code, r²SCAN single point (16 atoms, 48 k-points): 11 s on 4 vCPUs (AMD EPYC).", "Our DFT code, HSE06 single point (16 atoms, 54 k-points): 50 s on 16 vCPUs (AMD EPYC).", "Our DFT code, r²SCAN single point with band energies (16 atoms, 108 k-points, bands at 4 k-points): 19 s on 4 vCPUs (AMD EPYC).", "Our DFT code, r²SCAN DFPT Γ-point phonons, permittivity and Born charges with their ground state (16 atoms, 96 k-points, further k-points of its own for the field's response): 70 s on 16 vCPUs (AMD EPYC).", "pydefect, finite-size charge corrections, 39 runs: 2 to 3 s each on 4 vCPUs, summing to 99 s.", "Its runs, timed or not, include those on the perfect crystal, and the semilocal search for the defect's structures."]}}